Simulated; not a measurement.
{"formula": "NbO2", "space_group": "I4_1/a", "property": "the electronic and static permittivities, Born charges and optical vibrations at Γ", "method": {"name": "the dielectric response, starting from the crystal as relaxed in r²SCAN+D4", "program": "our DFT code", "run_in": "r²SCAN+D4", "as_run": ["Our DFT code calculated the response to a field by perturbation theory in r²SCAN, and the vibrations at Γ from displacements in r²SCAN+D4, for the relaxed crystal."], "by_quantity": ["birefringence: r²SCAN, of the electrons alone, at long wavelengths; in size", "electronic permittivity: r²SCAN", "refractive index: r²SCAN, of the electrons alone, at long wavelengths"], "in_general": "Perturbation theory gives the electronic permittivity and, except in most magnets, the Born charges. Where it can't take the ground state's functional, another stands in. Harmonic vibrations give the ions' part. Against measurements, r²SCAN's electronic permittivity was typically 5% off (HSE06's 2%), at worst 31% high or 66% low, and the top frequency 3%. Across 120 crystals, r²SCAN's static permittivity was typically 4% off below 20, and 21% above. Our DFT code gives the electrons' response and force constants. A repeat uses VASP. Our own scripts take slopes where runs give only forces or Berry phases, impose symmetry and sum rules, find the modes, and apply Gonze and Lee's formulas.", "caveats": ["In our tests r²SCAN's ε∞ was 7% above measurement in GaAs, but 29% in Cu₂O, whose band edge has d states."]}, "notes": ["Our DFT code calculated the response to a field by perturbation theory in r²SCAN, and the vibrations at Γ from displacements in r²SCAN+D4, for the relaxed crystal."], "caution": "Some of these results are doubtful; see the notes after them.", "values": {"electronic_permittivity": "9.83 (in r²SCAN)", "static_permittivity": 31.3, "refractive_index": "3.135 (in r²SCAN)", "birefringence": "0.042 (in r²SCAN)", "lowest_optical_vibration_at_Γ_in_cm⁻¹": 71, "highest_vibration_at_Γ_without_the_longitudinal_shift_in_cm⁻¹": 781, "highest_vibration_at_Γ_with_the_longitudinal_shift_in_cm⁻¹": 781}, "structure": {"origin_choice": 2, "cell": {"a": 13.7, "c": 5.982}, "sites": [["Nb", "16f", 0.1139, 0.1243, 0.4738], ["Nb", "16f", 0.1251, 0.3844, 0.2207], ["O", "16f", 0.0127, 0.3741, -0.0106], ["O", "16f", 0.0261, 0.3758, 0.5034], ["O", "16f", 0.125, 0.0239, 0.7486], ["O", "16f", 0.1251, 0.0128, 0.2572]], "relaxed_in": "r²SCAN+D4", "starting_structure": "a measured one from the Crystallography Open Database"}, "notes_on_the_results": {"notes": ["Electronic permittivity ε∞, with the ions held: 9.91 in the plane of a and b and 9.65 along c, with a mean of 9.83. Well below the gap and above the vibrations, the mean gives a refractive index of 3.135, and the birefringence is 0.042, with the lower index for a field along c. In r²SCAN, whose gaps are usually too narrow, the least direct gap is only 0.79 eV, so the index and the figures that follow from it may be too large. In our tests r²SCAN's ε∞ was 7% above measurement in GaAs, but 29% in Cu₂O, whose band edge has d states.", "Born charges in e, as means over directions: Nb1 +5.66 (principal values +4.07, +5.05 and +7.86), Nb2 +4.57 (principal values +2.70, +3.12 and +7.88), O1 −2.09 (principal values −4.40, −1.39 and −0.47), O2 −2.90 (principal values −4.44, −3.11 and −1.16), O3 −3.00 (principal values −4.79, −3.04 and −1.18), O4 −2.24 (principal values −4.69, −1.38 and −0.64).", "Static permittivity, with the ions free and the cell held: 36.1 in the plane of a and b and 21.6 along c, with a mean of 31.3. Of the 21.5 that the ions add to the mean, 5.81 comes from the vibration at 144 cm⁻¹ (kinetic energy 67% Nb and 33% O), 4.32 from that at 221 cm⁻¹ (81% O and 19% Nb) and 2.81 from that at 569 cm⁻¹ (93% O). The lowest vibration that adds 0.1 or more is at 99 cm⁻¹ (87% Nb and 13% O), and adds 0.30. The polar vibrations' mean frequency, weighted by what each adds and taken over inverse squares, is 203 cm⁻¹.", "Optical vibrations at Γ, without the longitudinal shift, run from 71 to 781 cm⁻¹, and number 141. The lowest one's kinetic energy is 88% Nb and 12% O, and the highest one's 99% O. With the field that a long polar wave brings, the polar vibrations reach 771 cm⁻¹ at most, so the highest frequency is still the 781 of one that isn't polar."], "on_the_method": {"caveats": ["In r²SCAN, whose gaps are usually too narrow, the least direct gap is only 0.79 eV, so the index and the figures that follow from it may be too large."]}}, "run_times": {"this_calculation": ["Our DFT code, r²SCAN+D4 finite-difference Γ-point phonons with their ground state (48 atoms, 81 k-points): 20 min on 16 vCPUs (AMD EPYC).", "Our DFT code, r²SCAN DFPT permittivity and Born charges with their ground state (48 atoms, 81 k-points, 160-point k-mesh for the field's response in a reduced basis): 11 min on 32 vCPUs (AMD EPYC).", "Together these used 11 vCPU-hours."]}}